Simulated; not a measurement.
{"formula": "KSr(CO3)2", "space_group": "C2/c", "property": "relaxed structure and formation energy", "method": {"name": "r²SCAN", "program": "dft", "known_error": "On oxides and halides in our tests, it missed measured formation enthalpies by 0.07 eV per atom and volumes by 1% on average. Its competing phases and elements may have used any of our builds. Put on one zero, their energies agreed within 0.13 meV per atom in nine of ten, but about one magnetic run in fifty ended in another state."}, "notes": ["A learned potential took the relaxation's first steps, and DFT finished it. No distortion of lower symmetry was looked for, except any that an order of spins or orbitals brings, so the crystal may be unstable against one.", "The hull is built from a list of measured and predicted phases of these elements, in the same method. Most of those were relaxed by a learned potential and then loosely by DFT, which in a few left the potential's cell as it was.", "The states at the Fermi level are averaged over about 0.1 eV.", "A label such as O1 counts that element's sites, in the structure's order.", "Our list of phases has no other structure of this formula, so none was compared.", "r²SCAN can give a metal moments that are too large, or that the real one lacks, and can choose the wrong order."], "caution": "Some of these results are doubtful; see the notes after them.", "structure": {"cell": {"a": 8.795, "b": 10.197, "c": 7.186, "beta": 111.79}, "sites": [["K", "4e", 0, 0.1375, 0.25], ["Sr", "4e", 0, 0.6042, 0.25], ["C", "8f", 0.2416, 0.3815, 0.2722], ["O", "8f", 0.1033, 0.3831, 0.1242], ["O", "8f", 0.175, 0.2237, 0.683], ["O", "8f", 0.2095, 0.0148, 0.6238]], "relaxed_in": "r²SCAN", "before_relaxation": {"source": "a calculated one from the Alexandria database", "space_group": "C2/c", "cell": {"a": 8.87, "b": 10.407, "c": 7.34, "beta": 111.41}, "sites": [["K", "4e", 0, 0.1347, 0.25], ["Sr", "4e", 0, 0.6022, 0.25], ["C", "8f", 0.2401, 0.3789, 0.2639], ["O", "8f", 0.1017, 0.3828, 0.1189], ["O", "8f", 0.1786, 0.2262, 0.6945], ["O", "8f", 0.2095, 0.0193, 0.6319]]}}, "values": {"formation_energy_eV_per_atom": -1.956, "energy_above_hull_meV_per_atom": 73, "cohesive_energy_eV_per_atom": 5.45, "band_gap_eV": 0.0, "states_at_fermi_level_per_eV_per_atom": 0.44, "unenhanced_sommerfeld_coefficient_mJ_per_K2_per_mol_of_atoms": 1.05, "density_g_per_cm3": 2.74, "volume_Å3_per_atom": 14.96, "magnetic_order": "ferromagnetic", "kind_of_order_is_decided_in_this_method": false, "net_moment_μB_per_formula_unit": 1.0, "dimensions_of_bonding": 3, "is_polar": false, "nearest_neighbours_Å": {"C–O": 1.27, "Sr–O": 2.5, "K–O": 2.81}, "neighbours": {"K": "10 O at 2.81 to 3.06 Å", "Sr": "8 O (4 at 2.50, 2 at 2.67 and 2 at 2.71 Å)", "C": "3 O (2 at 1.27 and 1 at 1.28 Å)", "O1": "1 C at 1.28 Å, 2 Sr at 2.50 and 2.71 Å and 1 K at 2.92 Å", "O2": "1 C at 1.27 Å, 1 Sr at 2.50 Å and 2 K at 3.04 and 3.06 Å", "O3": "1 C at 1.27 Å, 1 Sr at 2.67 Å and 2 K at 2.81 and 2.92 Å"}, "shortest_distances_of_other_pairs_Å": {"K–C": 3.24}, "lowest_mixture_of_other_formulas": [{"formula": "SrCO3", "space_group": "Pnma", "share_of_atoms": 0.5, "formation_energy_eV_per_atom": -2.464, "structure_is_from": "the Materials Project"}, {"formula": "K2C2O5", "space_group": "P2_1", "share_of_atoms": 0.45, "formation_energy_eV_per_atom": -1.768, "structure_is_from": "our own calculations"}, {"formula": "O2", "space_group": "C2/m", "share_of_atoms": 0.05, "formation_energy_eV_per_atom": -0.028, "structure_is_from": "the Materials Project"}], "energy_above_that_mixture_meV_per_atom": 73}, "notes_on_the_results": {"notes": ["Through its 8 O, Sr shares edges with 2 Sr and 2 C, and corners with 4 C. Through its 3 O, C shares an edge with 1 Sr, and corners with 2 Sr. That count leaves out K.", "The formation energy is relative to bcc K, fcc Sr (ferromagnetic in r²SCAN, unlike the real metal; the moments lower that metal by about 8 meV per Sr atom), graphite and O₂ molecules.", "The magnetic order is undecided, since a rougher run with opposed spins, which are slight within the atomic spheres, ended near or below parallel spins and wasn't followed up.", "The crystal's carriers and moments are those of holes in its anions' p bands. A functional without exact exchange spreads such holes too far, and so can a hybrid on the same symmetric structure. A real crystal would probably trap them, on single anions or in bonds between two, and not be a magnetic metal."]}, "run_times": {"relaxation_and_ground_state": ["The learned potential PET-MAD, first guess at the structure, which DFT may not use (20 atoms): 17 s on 4 vCPUs (AMD EPYC).", "r²SCAN single point, 2 runs (20 atoms): 22 s (84 k-points, light settings) and 28 s (36 k-points, spin-polarised) on 4 vCPUs (Intel Xeon).", "r²SCAN single point, 12 runs (20 atoms): from 9 s to 26 s (both of those: 84 k-points, spin-polarised, light settings) on 16 vCPUs, summing to 3.6 min.", "r²SCAN relaxation, 3 runs (20 atoms): from 13 s (144 k-points, 5 steps) to 31 s (324 k-points, 5 steps) on 16 vCPUs, summing to 63 s.", "r²SCAN single point with band energies, 2 runs (20 atoms, 324 k-points, spin-polarised): 35 s (bands at 10 k-points) and 76 s (bands at 222 k-points) on 16 vCPUs (Intel Xeon).", "Together these used 1.8 vCPU-hours."]}}